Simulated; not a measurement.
{"formula": "Ca2TaPt3Si4", "space_group": "P-4m2", "property": "relaxed structure and formation energy", "method": {"name": "r²SCAN", "program": "dft", "known_error": "On alloys and other crystals with few anions or none in our tests, it missed measured formation enthalpies by 0.05 eV per atom and volumes by 1.5% on average. Its competing phases and elements may have used any of our builds. Put on one zero, their energies agreed within 0.13 meV per atom in nine of ten, but about one magnetic run in fifty ended in another state."}, "notes": ["A learned potential took the relaxation's first steps, and DFT finished it. No distortion of lower symmetry was looked for, except any that an order of spins or orbitals brings, so the crystal may be unstable against one.", "The values with spin–orbit coupling rest on a further run, with no atom moved. All the others leave it out.", "The hull is built from a list of measured and predicted phases of these elements, in the same method. Most of those were relaxed by a learned potential and then loosely by DFT, which in a few left the potential's cell as it was.", "In our tests the cohesive energies of 22 transition metals missed by 0.4 eV per atom on average, and a compound carries its elements' errors in proportion.", "The states at the Fermi level are averaged over about 0.1 eV.", "A label such as Pt1 counts that element's sites, in the structure's order.", "Our list of phases has no other structure of this formula, so none was compared."], "values": {"formation_energy_eV_per_atom": -0.874, "energy_above_hull_meV_per_atom": 72, "cohesive_energy_eV_per_atom": 5.66, "band_gap_eV": 0.0, "states_at_fermi_level_per_eV_per_atom": 0.39, "unenhanced_sommerfeld_coefficient_mJ_per_K2_per_mol_of_atoms": 0.91, "density_g_per_cm3": 8.9, "volume_Å3_per_atom": 17.89, "magnetic_order": "none", "formation_energy_with_spin_orbit_eV_per_atom": -0.871, "band_gap_with_spin_orbit_eV": 0.0, "states_at_fermi_level_with_spin_orbit_per_eV_per_atom": 0.37, "dimensions_of_bonding": 3, "is_polar": false, "nearest_neighbours_Å": {"Pt–Si": 2.43, "Ta–Si": 2.57, "Ca–Si": 3.14}, "neighbours": {"Ca": "8 Si (4 at 3.14 and 4 at 3.29 Å), 6 Pt (4 at 3.18 and 2 at 3.41 Å) and 2 Ta at 3.41 Å", "Ta": "4 Si at 2.57 Å, 4 Pt at 2.91 Å and 4 Ca at 3.41 Å", "Pt1": "4 Si at 2.57 Å, 4 Ta at 2.91 Å and 4 Ca at 3.41 Å", "Pt2": "5 Si (4 at 2.43 and 1 at 2.47 Å) and 4 Ca at 3.18 Å", "Si1 and Si2": "4 Pt at 2.43 Å, 4 Si at 2.91 Å and 4 Ca at 3.29 Å", "Si3": "3 Pt (1 at 2.47 and 2 at 2.57 Å), 2 Ta at 2.57 Å and 4 Ca at 3.14 Å"}, "shortest_distances_of_other_pairs_Å": {"Pt–Pt": 3.89}, "lowest_mixture_of_other_formulas": [{"formula": "CaPt2Si2", "space_group": "P4/nmm", "share_of_atoms": 0.4, "formation_energy_eV_per_atom": -1.013, "structure_is_by_analogy": true}, {"formula": "CaPtSi", "space_group": "P2_13", "share_of_atoms": 0.24, "formation_energy_eV_per_atom": -1.071, "structure_is_from": "the Materials Project"}, {"formula": "Ca2Pt3Si5", "space_group": "Ibam", "share_of_atoms": 0.2, "formation_energy_eV_per_atom": -0.881, "structure_is_from": "the Materials Project"}, {"formula": "Ta5Si3", "space_group": "I4/mcm", "share_of_atoms": 0.16, "formation_energy_eV_per_atom": -0.669, "structure_is_from": "the Materials Project"}], "energy_above_that_mixture_meV_per_atom": 72}, "structure": {"cell": {"a": 4.11, "c": 10.591}, "sites": [["Ca", "2g", 0, 0.5, 0.2573], ["Ta", "1a", 0, 0, 0], ["Pt", "1b", 0.5, 0.5, 0], ["Pt", "2g", 0, 0.5, 0.6218], ["Si", "1c", 0.5, 0.5, 0.5], ["Si", "1d", 0, 0, 0.5], ["Si", "2g", 0, 0.5, 0.8547]], "relaxed_in": "r²SCAN", "before_relaxation": {"source": "a calculated one from the Alexandria database", "space_group": "P-4m2", "cell": {"a": 4.139, "c": 10.629}, "sites": [["Ca", "2g", 0, 0.5, 0.2566], ["Ta", "1a", 0, 0, 0], ["Pt", "1b", 0.5, 0.5, 0], ["Pt", "2g", 0, 0.5, 0.622], ["Si", "1c", 0.5, 0.5, 0.5], ["Si", "1d", 0, 0, 0.5], ["Si", "2g", 0, 0.5, 0.8554]]}}, "notes_on_the_results": {"notes": ["The formation energy is relative to fcc Ca, bcc Ta, fcc Pt and diamond Si.", "No lower state came from starting with parallel or opposed spins."]}, "run_times": {"relaxation_and_ground_state": ["The learned potential PET-MAD, first guess at the structure, which DFT may not use (10 atoms): 8 s on 4 vCPUs (AMD EPYC).", "r²SCAN single point, 8 runs (10 atoms): from 15 s (196 k-points, light settings) to 36 s (486 k-points) on 4 vCPUs (Intel Xeon), summing to 3.0 min.", "r²SCAN single point, 3 runs (20 atoms, spin-polarised, light settings): from 12 s (100 k-points) to 14 s (128 k-points) on 16 vCPUs (AMD EPYC), summing to 40 s.", "r²SCAN relaxation (10 atoms, 256 k-points, 5 steps): 9 s on 16 vCPUs (AMD EPYC).", "r²SCAN single point with band energies (10 atoms, 256 k-points, bands at 126 k-points): 7 s on 16 vCPUs (AMD EPYC).", "r²SCAN single point with density of states (10 atoms, 147 k-points, 1,176-point k-mesh for the density of states): 32 s on 4 vCPUs (Intel Xeon).", "r²SCAN+SOC single point with density of states (10 atoms, 147 k-points, 1,176-point k-mesh for the density of states): 19 s on 16 vCPUs (AMD EPYC).", "Together these used 35 vCPU-minutes."]}}